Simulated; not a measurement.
{"property": "adsorption energy", "adsorbate": "SiH2(NHtBu)2", "adsorbate_name": "bis(tert-butylamino)silane", "adsorbate_formula": "C8H22N2Si", "surface": "bare Ru(0001)", "series": ["Adsorption of the disubstituted silanes, SiH2X2, on bare Ru(0001), changing the group X", "Adsorption of SiH2(NHtBu)2 on the close-packed faces of bare metals, changing the metal", "Adsorption of SiH2(NHtBu)2 on the metals, nitrides and oxides that meet in selective deposition, changing the surface", "Adsorption of SiH2(NHtBu)2 on Ru(0001), changing how the surface is ended"], "definition": "The energy of the slab with one adsorbate, less those of the relaxed clean slab and the free adsorbate, so that a negative one means binding. It has no zero-point, thermal or spin–orbit term.", "method": "Plane-wave PAW DFT, with a dipole correction and Gaussian smearing of 0.2 eV, extrapolated to none. r²SCAN+rVV10 relaxed the slabs at a cutoff of 570 eV with a shifted 2×2 mesh, and their energies are single points with a shifted 3×3 mesh. rev-vdW-DF2 and vdW-DF2 each relaxed the lowest structure and its references again, with no search of its own (so a looser form may be lower in it) and with the slab scaled to its own lattice, at 510 eV (570 for vdW-DF2). The free adsorbate is in a box, at Γ with 0.01 eV of smearing, relaxed from a conformer that the learned potential OrbMol chose. The DFT code's cutoffs are the middle of a smooth edge, and its single points have its search for lower electronic states. The slab's runs have no spin.", "slab": "The slab was cut from the bulk crystal, with 4 atomic layers. The lowest 2 are held at the bulk's places. Its pattern was then repeated in a wider cell. Its cell has 100 Ru, and one adsorbate on one side, which is 0.63 per nm².", "search": "The learned potential PET-MAD with D3 and another learned potential proposed poses from 240 starts and 48 further moves. DFT took a few steps in 16 trials, and went on to relax 7. The search was for the whole molecule, and didn't look for its reactions, whose products may lie much lower. Whichever whole structure was lowest was relaxed further, with a tolerance of 0.005 eV/Å, and 1 that then reacted was dropped, with any similar ones. Starts were put in contact, so a barrier may lie between the gas and a structure here.", "known_errors": "Against 16 measured energies of NH₃ and small organic molecules on Cu, Ag, Au and Pt, r²SCAN+rVV10 failed our check. It missed them by 0.22 eV on average (31% of their mean), always binding too strongly, and changes between like cases by 0.22 eV (42%). The other methods' errors in the energies were 11% in rev-vdW-DF2, 34% in vdW-DF2 and 55% in RPBE (4 cases). None of those adsorbates had Si. Against the RPA on its own structures, on Cu, Ru, Mo and TiN, r²SCAN+rVV10 bound molecules more strongly by 0.42 eV on average (44%, in 38 cases), and atoms and radicals by 0.45 eV (12%, in 17). rev-vdW-DF2 did so by 21% and 13%. In 70 random cases, two searches that were at least as thorough as this one differed by over 0.05 eV in five (by up to 1.2 eV, or about 50%), and in a sixth only one of them found a minimum with the molecule whole. So a lower structure is missed in a few per cent or more. In 25 cases, 1.3 to 2 times the area moved the energy by 0.02 eV on average (1%), and 0.19 at most. On ten metallic faces two more held layers moved CO's and O's energies by 0.06 eV on average (2%), and by 0.13 at most.", "adsorption_energy_eV": {"r²SCAN+rVV10": -1.08, "rev-vdW-DF2": -0.77, "vdW-DF2": -0.57}, "agreement": "The 3 functionals agree on the sign. They span 0.51 eV, or 47% of r²SCAN+rVV10's value.", "lower_product_from_another_start": {"about": "So in r²SCAN+rVV10 the whole adsorbate is at best metastable. The barrier to this wasn't calculated and may be high, and other products may lie lower.", "binding": "It is split into C8H21N2Si (bonded to the surface's Ru) and H (bonded to the surface's Ru). Within the adsorbate 1 Si–H bond opened.", "energy_from_the_same_zero_eV": {"r²SCAN+rVV10": -4.34, "rev-vdW-DF2": -3.83, "vdW-DF2": -2.22}}, "log10_of_the_desorption_rate_per_s": {"about": "Only an estimate, which takes the binding energy for the barrier. Its prefactor of 1e16 per second is assumed, and could be off by two or three powers of ten. Each 0.1 eV of error in the energy is about another, and r²SCAN+rVV10 mostly binds too strongly, so the true rate is probably higher, and may lie outside the range. A reaction may come first.", "150 °C": {"r²SCAN+rVV10": 3, "range_over_the_functionals": [3, 9]}, "300 °C": {"r²SCAN+rVV10": 7, "range_over_the_functionals": [7, 11]}}, "in_r²SCAN+rVV10": {"geometry": {"about": "A bond here is a distance within 0.4 Å of the sum of two covalent radii, or 0.3 Å with H.", "binding": "1 of its H is bonded to 1 Ru of the surface.", "bonds_to_the_surface": {"adsorbate H (which had bonds to 1 C) to surface Ru": {"ang": [2.05], "bond_index_ICOBI": [0.06]}}, "height_of_its_lowest_C_over_the_outermost_Ru_ang": 2.81, "its_most_changed_bonds_free_and_adsorbed_ang": {"C–H": [[1.092, 1.125], [1.091, 1.12], [1.091, 1.118], [1.09, 1.097]], "Si–N": [[1.712, 1.727], [1.72, 1.719]]}, "largest_move_in_the_slab_but_for_H_ang": {"Ru": 0.05}, "shortest_distance_to_its_periodic_images_ang": 5.7}, "parts_of_the_energy_eV": {"straining_the_slab": 0.07, "straining_the_adsorbate": 0.14, "between_its_periodic_images_without_the_slab": -0.01, "joining_the_two_in_those_shapes": -1.28}, "rVV10's_term_within_the_whole_eV": -0.87, "bader_charges_e": {"net_on_the_adsorbate's_atoms": 0.02, "at_its_closest_bonds_before_and_after": {"adsorbate H (which had bonds to 1 C)": [-0.02, -0.05], "surface Ru": [-0.06, -0.01]}}, "dipole_of_the_free_adsorbate_debye": 1.26, "work_function_clean_and_covered_eV": [5.15, 4.29], "d_band_centre_of_the_clean_site_from_the_fermi_level_eV": {"Ru": -1.58}, "other_relaxed_structures": [{"binding": "1 of its H is bonded to 1 Ru of the surface.", "closest_bonds": ["adsorbate H (which had bonds to 1 C) to surface Ru, 2.01 Å"], "energy_from_the_same_zero_eV": -1.03}], "structure": {"about": "In Å, from the slab's nearest atom, with z along the outward normal.", "cell_ang": [[13.485, 0.0, 0.0], [-6.743, 11.678, 0.0], [0.0, 0.0, 30.0]], "adsorbate": ["Si -2.19 2.30 4.87", "H -2.03 2.63 6.31", "H -3.62 2.28 4.47", "C -0.62 5.34 5.25", "C -0.34 4.34 4.12", "C 0.84 3.44 4.49", "C 0.01 5.14 2.87", "N -1.52 3.51 3.84", "H 0.25 5.98 5.44", "H -1.47 5.97 4.99", "H -0.86 4.81 6.18", "H 1.09 2.77 3.67", "H 1.72 4.05 4.72", "H 0.62 2.84 5.37", "H 0.90 5.76 3.00", "H -0.83 5.78 2.57", "H 0.23 4.40 2.06", "H -2.21 4.01 3.29", "C -1.30 -1.61 4.10", "C -1.41 -0.16 3.63", "C -2.66 0.01 2.78", "C -0.16 0.20 2.81", "N -1.51 0.73 4.79", "H -0.42 -1.75 4.73", "H -2.19 -1.89 4.68", "H -1.22 -2.29 3.24", "H -3.57 -0.21 3.34", "H -2.75 1.03 2.39", "H -2.62 -0.74 1.95", "H 0.76 0.11 3.39", "H -0.23 1.23 2.43", "H -0.05 -0.55 1.98", "H -0.91 0.44 5.55"], "nearest_atoms_of_the_slab": ["Ru 0.00 0.00 0.00", "Ru -2.73 0.00 0.00", "Ru -0.02 4.67 0.00", "Ru -1.36 -2.38 -0.04", "Ru -1.38 7.03 -0.04", "Ru -4.08 -2.36 -0.04", "Ru -1.38 2.37 -0.04", "Ru 1.34 -2.35 -0.03", "Ru -4.08 2.36 -0.03", "Ru 1.36 2.34 -0.04", "Ru 2.70 4.67 -0.04", "Ru 1.34 7.03 -0.04", "Ru -2.74 4.67 -0.03", "Ru 2.70 0.00 -0.03", "Ru -5.43 0.00 -0.03"]}}, "as_the_other_functionals_relaxed_it": {"rev-vdW-DF2": {"lattice_longer_by_percent": 0.5, "bond_from_its_H_to_Ru_ang": 2.05}, "vdW-DF2": {"lattice_longer_by_percent": 3.6, "binding": "No atom of it is within bonding distance of the surface, and it has no ordinary hydrogen bond.", "distance_from_its_H_to_Ru_ang": 2.64}}, "orbital_levels_from_the_vacuum_eV": {"about": "An empty level within 1.2 eV of the vacuum is left out.", "r²SCAN+rVV10": {"free_adsorbate": {"highest_filled": -5.37}}}, "runs_below": "They are those on the slab with its adsorbate, and any that ran out of memory. The references' had like inputs, and are left out with their warnings. The first steps were stopped after six on purpose, which the DFT code can call a failure.", "run_times": ["relaxations with a learned potential, and not DFT (133 atoms): 26 s on one shared H100.", "search for poses with the learned potential PET-MAD-S 1.6.0 and D3 (133 atoms): 2,149 s on 16 vCPUs (AMD EPYC).", "run in the DFT code that needed more memory, 17 runs: 77 to 264 s each on 8 vCPUs (AMD EPYC, Intel Xeon).", "r²SCAN+rVV10 first steps from several poses in the DFT code, 5 runs (133 atoms): 608 to 2,806 s each on 16 vCPUs (AMD EPYC).", "r²SCAN+rVV10 relaxation, 9 runs (133 atoms): 103 to 1,897 s each on 16 vCPUs (AMD EPYC, Intel Xeon).", "r²SCAN+rVV10 single point, 5 runs (133 atoms): 448 to 3,966 s each on 16 vCPUs (AMD EPYC, Intel Xeon).", "rev-vdW-DF2 relaxation, 2 runs (133 atoms): 941 to 1,082 s each on 8 vCPUs (AMD EPYC, Intel Xeon).", "rev-vdW-DF2 single point, 2 runs (133 atoms): 162 to 302 s each on 16 vCPUs (AMD EPYC, Intel Xeon).", "vdW-DF2 relaxation, 2 runs (133 atoms): 539 to 615 s each on 16 vCPUs (AMD EPYC, Intel Xeon).", "vdW-DF2 single point, 2 runs (133 atoms): 87 to 138 s each on 32 vCPUs (AMD EPYC, Intel Xeon)."]}